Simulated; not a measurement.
{"formula": "MgNb3O8", "space_group": "Cm", "property": "infrared spectrum", "method": {"name": "PBEsol+U (U = 3.5 eV on Nb), from the harmonic vibrations at Γ and the Born charges", "program": "dft", "known_error": "In our tests of r²SCAN on 200 measured infrared and Raman lines of 41 crystals, half of the frequencies were within 1.6% and nine in ten within 7%, soft ones worst, but no intensity was compared with a measurement; none of those tests was on a magnet or was in PBEsol+U."}, "notes": ["By symmetry, the optical modes are 22A′ + 11A″, seen in both Raman and infrared spectra.", "Only a few kinds of bond are examined in naming a mode's motion, so it may also stretch others.", "The magnetic order has less symmetry than the atoms, and the modes are averaged over its domains, so any splitting that it causes is left out.", "The lines are at their harmonic, transverse frequencies. Stability away from Γ wasn't calculated. Intensities are areas, averaged over directions and for a mole of the formula as it's written. A relative one has the largest as 100. Brackets give the direction of the field that is absorbed. Only the main shares of the kinetic energy are given.", "The remaining notes are on the crystal's structure and ground state.", "r²SCAN can choose the wrong magnetic order, or give one to a crystal that really has none."], "caution": "Some of these results are doubtful; see the notes after them.", "structure": {"cell": {"a": 12.598, "b": 3.922, "c": 6.759, "beta": 106.79}, "sites": [["Mg", "2a", 0, 0, 0], ["Nb", "2a", 0.0941, 0, 0.5756], ["Nb", "2a", 0.301, 0, 0.0161], ["Nb", "2a", 0.3999, 0, 0.6035], ["O", "2a", 0.061, 0, 0.3036], ["O", "2a", 0.1474, 0, 0.9294], ["O", "2a", 0.2541, 0, 0.6559], ["O", "2a", 0.3394, 0, 0.3124], ["O", "2a", 0.4478, 0, 0.9309], ["O", "2a", 0.5684, 0, 0.6151], ["O", "2a", 0.8271, 0, 0.0106], ["O", "2a", 0.9385, 0, 0.6456]], "relaxed_in": "r²SCAN", "starting_structure": "a calculated one from the Alexandria database"}, "values": {"infrared_active_lines": 33, "strongest_line_cm-1": 406, "its_intensity_km_per_mol": 2000, "total_intensity_km_per_mol": 17249, "highest_polar_longitudinal_frequency_cm-1": 971, "lines": [{"frequency_cm-1": 67, "symmetry": "A″ (∥ b)", "relative_intensity": 17, "raman_active": true, "kinetic_energy": "Nb 95%"}, {"frequency_cm-1": 125, "symmetry": "A′ (⊥ b)", "relative_intensity": 0, "raman_active": true, "kinetic_energy": "Nb 70%, O 27%"}, {"frequency_cm-1": 138, "symmetry": "A″ (∥ b)", "relative_intensity": 32, "raman_active": true, "kinetic_energy": "Nb 75%, O 17%"}, {"frequency_cm-1": 154, "symmetry": "A′ (⊥ b)", "relative_intensity": 2, "raman_active": true, "kinetic_energy": "Nb 54%, O 34%"}, {"frequency_cm-1": 168, "symmetry": "A′ (⊥ b)", "relative_intensity": 11, "raman_active": true, "kinetic_energy": "O 59%, Nb 39%"}, {"frequency_cm-1": 186, "symmetry": "A″ (∥ b)", "relative_intensity": 17, "raman_active": true, "kinetic_energy": "O 72%, Nb 19%"}, {"frequency_cm-1": 200, "symmetry": "A′ (⊥ b)", "relative_intensity": 6, "raman_active": true, "kinetic_energy": "O 78%, Nb 17%"}, {"frequency_cm-1": 212, "symmetry": "A″ (∥ b)", "relative_intensity": 13, "raman_active": true, "kinetic_energy": "O 85%"}, {"frequency_cm-1": 236, "symmetry": "A″ (∥ b)", "relative_intensity": 5, "raman_active": true, "kinetic_energy": "O 89%"}, {"frequency_cm-1": 241, "symmetry": "A″ (∥ b)", "relative_intensity": 6, "raman_active": true, "kinetic_energy": "O 72%, Mg 16%"}, {"frequency_cm-1": 245, "symmetry": "A′ (⊥ b)", "relative_intensity": 31, "raman_active": true, "kinetic_energy": "O 70%, Nb 19%"}, {"frequency_cm-1": 264, "symmetry": "A′ (⊥ b)", "relative_intensity": 30, "raman_active": true, "kinetic_energy": "O 65%, Mg 30%"}, {"frequency_cm-1": 272, "symmetry": "A″ (∥ b)", "relative_intensity": 17, "raman_active": true, "kinetic_energy": "O 67%, Mg 30%"}, {"frequency_cm-1": 281, "symmetry": "A′ (⊥ b)", "relative_intensity": 0, "raman_active": true, "kinetic_energy": "O 77%"}, {"frequency_cm-1": 293, "symmetry": "A′ (⊥ b)", "relative_intensity": 13, "raman_active": true, "kinetic_energy": "O 47%, Nb 34%, Mg 20%"}, {"frequency_cm-1": 330, "symmetry": "A′ (⊥ b)", "relative_intensity": 27, "raman_active": true, "kinetic_energy": "O 71%, Nb 20%"}, {"frequency_cm-1": 335, "symmetry": "A′ (⊥ b)", "relative_intensity": 46, "raman_active": true, "kinetic_energy": "O 59%, Mg 22%, Nb 18%"}, {"frequency_cm-1": 344, "symmetry": "A′ (⊥ b)", "relative_intensity": 4, "raman_active": true, "kinetic_energy": "Nb 50%, O 46%"}, {"frequency_cm-1": 376, "symmetry": "A′ (⊥ b)", "relative_intensity": 22, "raman_active": true, "kinetic_energy": "O 47%, Mg 28%, Nb 26%"}, {"frequency_cm-1": 385, "symmetry": "A′ (⊥ b)", "relative_intensity": 3, "raman_active": true, "kinetic_energy": "O 57%, Mg 23%, Nb 20%"}, {"frequency_cm-1": 406, "symmetry": "A″ (∥ b)", "relative_intensity": 100, "raman_active": true, "kinetic_energy": "O 80%, Mg 20%", "motion": "stretches Nb–O"}, {"frequency_cm-1": 439, "symmetry": "A′ (⊥ b)", "relative_intensity": 26, "raman_active": true, "kinetic_energy": "O 81%, Nb 15%"}, {"frequency_cm-1": 451, "symmetry": "A′ (⊥ b)", "relative_intensity": 9, "raman_active": true, "kinetic_energy": "O 93%"}, {"frequency_cm-1": 456, "symmetry": "A′ (⊥ b)", "relative_intensity": 99, "raman_active": true, "kinetic_energy": "O 75%, Nb 23%", "motion": "stretches Nb–O"}, {"frequency_cm-1": 471, "symmetry": "A′ (⊥ b)", "relative_intensity": 16, "raman_active": true, "kinetic_energy": "O 93%", "motion": "stretches Nb–O"}, {"frequency_cm-1": 494, "symmetry": "A′ (⊥ b)", "relative_intensity": 21, "raman_active": true, "kinetic_energy": "O 86%", "motion": "stretches Nb–O"}, {"frequency_cm-1": 524, "symmetry": "A″ (∥ b)", "relative_intensity": 26, "raman_active": true, "kinetic_energy": "O 91%", "motion": "stretches Nb–O"}, {"frequency_cm-1": 544, "symmetry": "A″ (∥ b)", "relative_intensity": 96, "raman_active": true, "kinetic_energy": "O 95%", "motion": "stretches Nb–O"}, {"frequency_cm-1": 637, "symmetry": "A″ (∥ b)", "relative_intensity": 4, "raman_active": true, "kinetic_energy": "O 96%", "motion": "stretches Nb–O"}, {"frequency_cm-1": 684, "symmetry": "A′ (⊥ b)", "relative_intensity": 48, "raman_active": true, "kinetic_energy": "O 91%", "motion": "stretches Nb–O"}, {"frequency_cm-1": 741, "symmetry": "A′ (⊥ b)", "relative_intensity": 51, "raman_active": true, "kinetic_energy": "O 94%", "motion": "stretches Nb–O"}, {"frequency_cm-1": 806, "symmetry": "A′ (⊥ b)", "relative_intensity": 25, "raman_active": true, "kinetic_energy": "O 98%", "motion": "stretches Nb–O"}, {"frequency_cm-1": 910, "symmetry": "A′ (⊥ b)", "relative_intensity": 39, "raman_active": true, "kinetic_energy": "O 90%", "motion": "stretches Nb–O"}]}, "ground_state": {"method": "r²SCAN", "program": "dft", "energy_above_hull_meV_per_atom": 56, "magnetic_order": "antiferromagnetic"}, "notes_on_the_results": {"notes": ["In r²SCAN the gap is under 0.3 eV, so the crystal was relaxed again in PBEsol+U, with a U of 3.5 eV on Nb. These results are for that crystal, and the structure that is given is the one from which it began. The new cell is 0.8% larger, and its gap on the k-mesh is 1.34 eV.", "The second strongest line, at 456 cm⁻¹, is 99% as strong as the strongest, so a small error could make them change places.", "The Born charges, as means over directions and each element's atoms, are 2.39 for Mg, 5.88 for Nb and −2.50 for O. A line's dipole needn't follow from the mean Born charges, since their principal values run from 1.86 to 2.74 for Mg, from 4.28 to 8.26 for Nb and from −6.49 to −0.68 for O.", "The remaining notes are on the crystal's structure and ground state.", "In r²SCAN, a gap as narrow as this crystal's is often half the real one, or less."]}, "run_times": {"this_property": ["PBEsol+U single point, 3 runs (24 atoms, spin-polarised): from 11 s (36 k-points) to 32 s (140 k-points) on 16 vCPUs (AMD EPYC), summing to 55 s.", "PBEsol+U single point, 2 runs (24 atoms, 18 k-points, spin-polarised, light settings): 14 to 16 s each on 4 vCPUs (AMD EPYC).", "PBEsol+U search for the lowest filling of the orbitals, 2 runs (24 atoms, 12 k-points, spin-polarised, light settings): 13 to 78 s each on 4 vCPUs (AMD EPYC).", "PBEsol+U relaxation (24 atoms, 72 k-points, spin-polarised, 8 steps): 44 s on 16 vCPUs (AMD EPYC).", "PBEsol+U single point with band energies, 3 runs (24 atoms, 140 k-points, spin-polarised): from 29 s (bands at 15 k-points) to 74 s (bands at 141 k-points) on 16 vCPUs (AMD EPYC), summing to 2.4 min.", "PBEsol+U DFPT Γ-point phonons, permittivity and Born charges with their ground state (24 atoms, 80 k-points, 96-point k-mesh for the field's response in a reduced basis, spin-polarised): 2.5 h on 16 vCPUs (AMD EPYC).", "Together these used 41 vCPU-hours."]}}